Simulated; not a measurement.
{"material": "amorphous C₈₀Si₂₀ at 2.629 g/cm³", "family": "covalent amorphous films", "design": {"base": "C", "second": "Si", "second_percent": 20, "third": null, "third_percent": 0, "fourth": null, "fourth_percent": 0, "packing": 89}, "nominal_atomic_percent": {"C": 80.0, "Si": 20.0}, "method": "One cell of this glass, which learned potentials quenched from the melt and DFT then relaxed. One cell's values scatter about the glass's. Springs hindered gas molecules from forming while it was hot, and where there is Si they also hinder any O from bonding to C or H. The density is an input. So fast a quench leaves far more dangling bonds than a real film has, and the composition may really crystallise or unmix. VASP then calculated the cells in r²SCAN+rVV10 at one k-point, without spin. A learned potential proposes how the ions follow a strain or a field, and directions in which it slides are pinned. That can leave one cell's modulus a fifth too high. The moduli are Voigt's averages, an upper bound. Neighbours are counted within 0.4 Å of the sum of their covalent radii but not across four-membered rings, and their means are over the atoms other than hydrogen. The mean bond length averages each kind of bond's median, and leaves out bonds to hydrogen. The formation energy is from the elements' crystals and molecules, with no correction. The electrons' responses are plain r²SCAN's. The spectrum is of independent electrons on a finer mesh, with the empty bands raised by HSE06's shift. The index is at 633 nm, from ε∞ in a finite field, with that spectrum's dispersion.", "check_against_measurements": {"summary": "Against measurements on deposited films, at their measured densities, this method's mean error, and its root-mean-square error in a change, were: Young's modulus 15% high and 31% (9 cases, and 4 with no value); index 31% high and 76% (10 cases, and 7 with no value); dielectric constant κ 4% low and 23% (13 cases, and 1 with no value). Over amorphous materials of all sorts, they were 1% high and 2% for 50 bond lengths, and 1% high and 13% for 53 coordination numbers. The index did no better than predicting no change. No formation energy or thermal conductivity was compared.", "properties": {"Young's modulus": {"bar": "missed, with an error in a change of 31%, against a bar of 22% and 143% for predicting no change", "least_change_taken_as_resolved": "37%"}, "dielectric constant κ": {"bar": "missed, with an error in a change of 23%, against a bar of 15% and 40% for predicting no change", "least_change_taken_as_resolved": "27%"}, "mean bond length": {"bar": "missed, with an error in a change of 2.7% among films, against a bar of 2% and 22% for predicting no change", "least_change_taken_as_resolved": "4%"}, "mean coordination number": {"bar": "missed, with an error in a change of 13% (15% among films), against a bar of 10% and 69% for predicting no change", "least_change_taken_as_resolved": "17%"}}, "failed": {"refractive index": "an error in a change of 76%, against a bar of 3.5% and 18% for predicting no change"}}, "atoms_in_the_cell": {"C": 80, "Si": 20}, "density_g_per_cm3": 2.629, "youngs_modulus_gpa": 297.46, "mean_coordination": 3.52, "mean_bond_length_angstrom": 1.666, "formation_energy_ev_per_atom": 0.511, "pressure_gpa": 0.871, "bulk_modulus_gpa": 183.579, "shear_modulus_gpa": 120.924, "hse06_gap_between_levels_at_gamma_ev": 0.522, "failures": ["It gave no response to a field. Its gap in r²SCAN is under 0.25 eV, which is too narrow for a finite field."], "structure_from_the_learned_potential": {"cubic_cell_side_angstrom": 9.871, "positions_angstrom": {"C": [[1.247, 3.223, 1.819], [1.905, 5.024, 6.412], [8.736, 7.7, 6.199], [2.367, 5.387, 8.771], [6.344, 4.75, 2.163], [0.053, 9.683, 4.608], [7.633, 2.9, 0.86], [6.464, 8.532, 2.029], [6.007, 6.333, 8.35], [4.047, 6.988, 4.056], [4.272, 8.434, 4.157], [9.863, 8.323, 4.225], [6.842, 9.492, 0.936], [3.474, 8.655, 6.977], [3.591, 8.97, 1.227], [2.405, 2.286, 3.773], [3.472, 7.465, 0.688], [9.565, 0.536, 3.358], [3.303, 9.847, 6.115], [4.232, 8.6, 8.148], [8.742, 4.975, 5.224], [4.33, 4.837, 3.08], [2.169, 5.153, 4.117], [9.177, 2.539, 0.625], [1.38, 3.817, 0.491], [2.76, 7.398, 6.962], [7.075, 7.123, 7.891], [2.516, 3.234, 2.603], [0.012, 7.347, 9.526], [2.94, 6.324, 4.72], [0.953, 8.239, 9.038], [0.039, 2.606, 1.985], [9.596, 5.957, 4.671], [0.243, 9.448, 2.161], [6.827, 7.187, 1.882], [6.699, 4.542, 6.806], [8.131, 1.066, 3.142], [0.474, 3.729, 8.145], [7.793, 6.768, 0.902], [5.342, 1.173, 2.743], [2.507, 6.374, 6.08], [7.349, 4.331, 1.319], [8.926, 9.042, 6.606], [9.274, 5.033, 0.096], [0.03, 3.689, 9.681], [2.466, 0.952, 3.342], [2.066, 4.188, 5.279], [6.339, 3.254, 6.223], [6.116, 6.133, 2.552], [5.197, 3.99, 2.505], [0.345, 5.99, 9.853], [7.023, 2.684, 5.174], [0.41, 8.116, 2.897], [9.319, 2.048, 3.261], [4.782, 4.22, 8.445], [9.435, 7.3, 5.056], [1.055, 6.852, 2.73], [2.9, 4.684, 2.921], [1.437, 4.695, 7.73], [9.165, 1.129, 9.611], [8.073, 5.385, 0.717], [0.851, 5.864, 3.74], [1.67, 5.307, 0.234], [0.026, 0.039, 6.021], [4.451, 2.217, 0.106], [5.263, 2.838, 8.843], [7.764, 5.396, 6.236], [8.292, 1.519, 8.368], [0.789, 0.927, 6.957], [4.883, 6.14, 3.29], [7.423, 8.305, 8.725], [2.171, 0.999, 9.7], [8.5, 7.776, 9.87], [2.305, 2.794, 5.114], [5.863, 0.333, 7.234], [7.865, 6.726, 6.795], [3.478, 4.393, 8.754], [5.814, 5.072, 7.82], [5.236, 9.611, 8.504], [6.226, 8.855, 9.511]], "Si": [[5.08, 2.114, 7.1], [2.601, 1.629, 6.58], [7.657, 9.824, 7.625], [6.903, 1.303, 1.722], [5.141, 9.627, 5.539], [4.37, 2.523, 1.939], [9.542, 2.428, 7.107], [2.705, 2.812, 9.469], [4.989, 7.413, 9.483], [6.512, 1.202, 4.23], [8.799, 3.108, 4.916], [0.826, 0.259, 8.75], [8.736, 9.458, 0.806], [2.714, 9.438, 4.463], [3.941, 0.442, 9.739], [2.019, 0.212, 1.633], [7.067, 2.715, 9.002], [4.889, 9.213, 2.596], [2.523, 7.275, 8.759], [2.467, 6.193, 1.668]]}}, "structure_relaxed_by_dft": {"cubic_cell_side_angstrom": 9.871, "positions_angstrom": {"C": [[1.265, 3.216, 1.815], [1.903, 5.016, 6.395], [8.743, 7.676, 6.214], [2.359, 5.379, 8.755], [6.385, 4.742, 2.216], [9.847, 9.691, 4.6], [7.644, 2.922, 0.85], [6.457, 8.535, 2.032], [5.995, 6.326, 8.361], [4.056, 6.972, 4.082], [4.263, 8.433, 4.157], [9.793, 8.326, 4.205], [6.813, 9.49, 0.909], [3.411, 8.664, 6.973], [3.577, 8.962, 1.218], [2.4, 2.29, 3.776], [3.476, 7.449, 0.71], [9.563, 0.56, 3.344], [3.283, 9.86, 6.094], [4.195, 8.605, 8.125], [8.741, 4.964, 5.226], [4.351, 4.822, 3.104], [2.181, 5.152, 4.11], [9.187, 2.557, 0.619], [1.386, 3.82, 0.491], [2.668, 7.422, 6.936], [7.079, 7.092, 7.908], [2.527, 3.236, 2.603], [0.035, 7.378, 9.568], [2.944, 6.32, 4.715], [0.969, 8.276, 9.081], [0.046, 2.617, 1.984], [9.581, 5.948, 4.644], [0.254, 9.481, 2.157], [6.836, 7.194, 1.922], [6.704, 4.516, 6.821], [8.121, 1.064, 3.132], [0.457, 3.736, 8.135], [7.8, 6.778, 0.931], [5.34, 1.188, 2.753], [2.441, 6.407, 6.06], [7.371, 4.337, 1.36], [9.01, 8.988, 6.656], [9.28, 5.059, 0.082], [0.038, 3.704, 9.682], [2.462, 0.95, 3.312], [2.076, 4.193, 5.269], [6.292, 3.239, 6.197], [6.139, 6.134, 2.611], [5.229, 3.978, 2.535], [0.37, 6.011, 0.008], [6.997, 2.674, 5.171], [0.424, 8.14, 2.89], [9.325, 2.063, 3.259], [4.783, 4.209, 8.428], [9.39, 7.29, 5.026], [1.085, 6.892, 2.748], [2.918, 4.685, 2.916], [1.431, 4.686, 7.728], [9.174, 1.16, 9.625], [8.083, 5.416, 0.743], [0.848, 5.866, 3.727], [1.69, 5.31, 0.238], [0.033, 0.033, 5.997], [4.476, 2.205, 0.102], [5.274, 2.832, 8.828], [7.77, 5.372, 6.244], [8.281, 1.514, 8.384], [0.778, 0.944, 6.963], [4.909, 6.127, 3.331], [7.435, 8.287, 8.743], [2.193, 0.999, 9.668], [8.5, 7.788, 0.018], [2.308, 2.791, 5.098], [5.879, 0.28, 7.202], [7.859, 6.704, 6.802], [3.473, 4.385, 8.699], [5.812, 5.059, 7.822], [5.252, 9.577, 8.461], [6.222, 8.841, 9.502]], "Si": [[5.072, 2.07, 7.104], [2.581, 1.634, 6.567], [7.702, 9.799, 7.636], [6.9, 1.3, 1.704], [5.157, 9.578, 5.531], [4.386, 2.531, 1.944], [9.515, 2.422, 7.102], [2.719, 2.802, 9.468], [4.991, 7.403, 9.504], [6.513, 1.177, 4.229], [8.794, 3.111, 4.909], [0.808, 0.27, 8.757], [8.722, 9.487, 0.826], [2.734, 9.457, 4.435], [3.943, 0.423, 9.708], [2.021, 0.231, 1.617], [7.069, 2.719, 9.008], [4.873, 9.222, 2.584], [2.525, 7.307, 8.761], [2.475, 6.195, 1.67]]}}, "run_times": ["melt and quenches on learned NEPs in LAMMPS, and an anneal on PET-MAD-S 1.6, 6 runs (100 atoms): 5,521 to 5,740 s each on 4 vCPUs (AMD EPYC).", "r²SCAN+rVV10 relaxation in VASP, 5 runs (100 atoms): 312 to 666 s each on 16 vCPUs (AMD EPYC, Intel Xeon).", "r²SCAN response to a field in VASP, with no result, 3 runs: 44 to 2,708 s each on 16 vCPUs (AMD EPYC).", "r²SCAN+rVV10 elastic constants in VASP, 5 runs (100 atoms): 510 to 1,223 s each on 16 vCPUs (AMD EPYC).", "HSE06 levels in VASP, 4 runs (100 atoms): 52 to 89 s each on 16 vCPUs (AMD EPYC).", "r²SCAN optical spectrum in VASP, 4 runs (100 atoms): 320 to 391 s each on 16 vCPUs (AMD EPYC, Intel Xeon).", "r²SCAN response to a field in VASP (100 atoms): 2,124 s on 16 vCPUs (AMD EPYC).", "a step, with no result: 316 s on 16 vCPUs (AMD EPYC)."]}